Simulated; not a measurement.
{"formula": "Fe2AlSi", "space_group": "Pm-3m", "property": "electric field gradients and quadrupole couplings", "method": {"name": "r²SCAN", "program": "dft", "known_error": "In our tests on 74 crystals, none a known magnet or with a U, 83 quadrupole couplings lay typically 10% from the measured ones, but small ones can be far off, and in four salts with nearly degenerate d orbitals Fe's Mössbauer splittings were mostly 1.6 to 3 times too large."}, "notes": ["The gradients are for atoms at rest. Vzz is the tensor's principal value of largest size. A coupling is the size of eQVzz/h, for the isotope's tabulated quadrupole moment Q (Stone, IAEA, INDC(NDS)-0833, 2021). A site's number counts its element's sites in the structure's order.", "The gradients are those of the magnetic state, whose order, uneven filling of the orbitals or slight distortion can give a site a gradient or an asymmetry that the structure's symmetry forbids. Where it makes a site's atoms differ, the largest is given. An NQR line leaves out the hyperfine field of that order, which would split it.", "The remaining notes are on the crystal's structure and ground state.", "r²SCAN puts the magnetic metals Cr, Fe and Co too low in energy beside many of their compounds, so one that has been made can seem unstable, most of all where that element is among its competing phases."], "caution": "The crystal's structure or ground state is in some doubt; see the notes after the results.", "structure": {"cell": {"a": 5.561}, "sites": [["Fe", "8g", 0.2579, 0.2579, 0.2579], ["Al", "1a", 0, 0, 0], ["Al", "3d", 0.5, 0, 0], ["Si", "1b", 0.5, 0.5, 0.5], ["Si", "3c", 0, 0.5, 0.5]], "relaxed_in": "r²SCAN", "starting_structure": "a calculated one from the Open Quantum Materials Database"}, "values": {"sites": {"Fe": {"Vzz_1e21_V_per_m2": 0.2, "asymmetry": 0.0}, "Al1": {"Vzz_1e21_V_per_m2": 0.0}, "Al2": {"Vzz_1e21_V_per_m2": -0.76, "asymmetry": 0.0, "Vzz_axis": "along ⟨100⟩", "isotope": "27Al", "quadrupole_coupling_size_MHz": 2.7, "highest_NQR_line_MHz": 0.81}, "Si1": {"Vzz_1e21_V_per_m2": 0.0}, "Si2": {"Vzz_1e21_V_per_m2": 0.88, "asymmetry": 0.0}}}, "ground_state": {"method": "r²SCAN", "program": "dft", "energy_above_hull_meV_per_atom": 29, "magnetic_order": "ferromagnetic", "kind_of_order_is_decided_in_this_method": false}, "notes_on_the_results": {"notes": ["By Löwdin's projections, Al2's p orbital along the axis of Vzz holds 0.81 electrons, and the two across it 0.77 each on average. These counts move charge from anions to cations, so they compare only between sites with like neighbours, and to about 0.03 electron. In our tests an imbalance of under 0.2 electron followed the gradient poorly.", "At Fe and Si2, a coarser mesh of k-points may change the gradient by up to a quarter, or by 0.04 × 10²¹ V/m² where it is small.", "The remaining notes are on the crystal's structure and ground state.", "The magnetic order is undecided, since the lowest states are too close to rank with confidence. DFT often gives a metal weak moments that the real one lacks, so this one's may not be real."]}, "run_times": {"this_property": ["r²SCAN single point with electric field gradients (16 atoms, 1,024 k-points, spin-polarised): 25 s on 16 vCPUs (AMD EPYC).", "r²SCAN single point with electric field gradients (16 atoms, 500 k-points, spin-polarised): 51 s on 4 vCPUs (AMD EPYC).", "r²SCAN single point (16 atoms, 500 k-points, spin-polarised): 62 s on 4 vCPUs (AMD EPYC).", "Together these used 14 vCPU-minutes."]}}